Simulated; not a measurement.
{"material": "amorphous Ge₁₃Sb₅Se₈₂", "family": "selector and phase-change alloys", "design": {"base": "Se", "second": "Sb", "second_percent": 5, "third": "Ge", "third_percent": 13, "fourth": null, "fourth_percent": 0}, "nominal_atomic_percent": {"Ge": 13.0, "Sb": 5.0, "Se": 82.0}, "method": "One cell of this glass, which learned potentials quenched from the melt and DFT then relaxed. One cell's values scatter about the glass's. The melts were cooled under a load, which was chosen to bring six trial glasses near their measured densities. So fast a quench leaves more disorder than a real glass has, and the composition may really crystallise or unmix. VASP then calculated the cells in r²SCAN+rVV10 at one k-point, without spin. A cell counts as relaxed if no force is over 0.15 eV/Å. A learned potential proposes how the ions follow a strain or a field, and directions in which it slides are pinned. That can leave one cell's modulus a fifth too high. The moduli are Voigt's averages, an upper bound. Neighbours are counted within 0.4 Å of the sum of their covalent radii but not across four-membered rings, and their means are over the atoms. The mean bond length averages each kind of bond's median. The formation energy is from the elements' crystals and molecules, whose runs had their own cutoff and k-meshes, with no correction. The electrons' responses are plain r²SCAN's. The spectrum is of independent electrons on a finer mesh, with the empty bands raised by HSE06's shift. Tauc's line is fitted where α is 100,000 to 400,000 per cm. The index is at 1550 nm, from that spectrum alone. The index leaves out the defects' absorption, below the Tauc gap or under 0.25 eV in r²SCAN. A nearly gapless cell's index can be a fifth from the others'.", "check_against_measurements": {"summary": "Against measurements on chalcogenide films and glasses, this method's mean error, and its root-mean-square error in a change, were: density 3% low and 4% (32 cases, and 1 with no value); Young's modulus 14% low and 20% (32 cases); index 7% high and 11% (18 cases); dielectric constant κ 4% high and 24% (8 cases, and 2 with no value); Tauc gap 22% low and 29% (27 cases). Over amorphous materials of all sorts, they were 1% high and 2% for 50 bond lengths, and 1% high and 13% for 53 coordination numbers. Between like materials the Tauc gap did no better than predicting no change. There were too few cases to judge dielectric constant κ. No formation energy or thermal conductivity was compared.", "properties": {"density": {"bar": "met", "least_change_taken_as_resolved": "10%"}, "Young's modulus": {"bar": "missed, with an error in a change of 20%, against a bar of 13% and 44% for predicting no change", "least_change_taken_as_resolved": "22%"}, "refractive index": {"bar": "missed, with an error in a change of 11%, against a bar of 3.5% and 22% for predicting no change", "least_change_taken_as_resolved": "13%"}, "mean bond length": {"bar": "missed, with an error in a change of 2.7% among films, against a bar of 2% and 22% for predicting no change", "least_change_taken_as_resolved": "4%"}, "mean coordination number": {"bar": "missed, with an error in a change of 13% (15% among films), against a bar of 10% and 69% for predicting no change", "least_change_taken_as_resolved": "17%"}}, "failed": {"Tauc gap, between like materials": "an error in a change of 29%, against a bar of 9% and 24% for predicting no change"}}, "atoms_in_the_cell": {"Ge": 13, "Sb": 6, "Se": 83}, "density_g_per_cm3": 4.373, "youngs_modulus_gpa": 12.143, "mean_coordination": 2.314, "mean_bond_length_angstrom": 2.415, "formation_energy_ev_per_atom": -0.047, "refractive_index": 2.706, "tauc_gap_ev": 1.488, "bulk_modulus_gpa": 11.786, "shear_modulus_gpa": 4.571, "hse06_gap_between_levels_at_gamma_ev": 0.519, "failures": ["It gave no response to a field. Its ε∞ was very uneven or far too large, as a level in the gap can make it, and is left out."], "structure_from_the_learned_potential": {"cubic_cell_side_angstrom": 14.528, "positions_angstrom": {"Ge": [[4.622, 13.053, 6.762], [11.207, 6.237, 4.952], [4.68, 7.471, 7.016], [3.464, 2.943, 1.847], [10.185, 7.086, 2.175], [1.679, 7.294, 14.085], [10.83, 14.427, 2.214], [6.758, 11.133, 1.975], [13.101, 13.391, 11.253], [4.552, 7.881, 10.545], [1.169, 1.265, 10.45], [0.306, 3.063, 7.47], [4.377, 14.151, 10.147]], "Sb": [[10.445, 7.429, 12.903], [7.853, 14.212, 4.35], [12.779, 13.403, 7.15], [13.899, 13.209, 1.301], [3.879, 10.36, 4.334], [10.198, 8.235, 8.351]], "Se": [[2.957, 1.357, 5.196], [1.252, 9.647, 14.497], [0.48, 11.071, 3.814], [7.861, 6.757, 1.799], [9.319, 12.724, 6.942], [7.856, 9.605, 11.17], [11.373, 8.391, 0.662], [6.762, 6.719, 6.083], [11.247, 5.063, 2.894], [1.581, 6.629, 11.796], [10.092, 8.239, 4.251], [11.561, 13.56, 9.463], [14.479, 4.16, 14.012], [3.857, 6.516, 0.286], [7.913, 6.204, 14.045], [6.72, 3.417, 11.983], [7.699, 4.142, 8.687], [12.69, 2.995, 6.497], [9.134, 2.376, 8.359], [11.365, 5.913, 8.498], [13.525, 2.35, 4.394], [12.705, 6.641, 11.733], [1.943, 3.484, 10.574], [5.544, 9.236, 2.75], [6.141, 13.518, 11.581], [3.08, 8.123, 5.4], [7.976, 3.535, 4.891], [4.755, 1.512, 8.77], [1.795, 4.136, 5.85], [8.542, 11.985, 13.755], [7.222, 0.916, 2.145], [7.914, 9.966, 0.27], [13.732, 1.127, 11.723], [14.363, 9.8, 7.198], [3.588, 5.312, 2.283], [5.521, 8.244, 12.574], [5.809, 11.208, 5.864], [0.345, 12.012, 7.83], [4.651, 2.243, 3.855], [9.994, 5.144, 6.689], [11.766, 13.284, 13.239], [11.429, 12.177, 1.996], [5.515, 12.93, 0.978], [5.331, 11.327, 12.148], [14.428, 6.126, 0.69], [3.127, 13.553, 4.987], [12.894, 9.889, 3.609], [0.105, 11.488, 11.238], [8.502, 11.881, 3.39], [8.669, 1.979, 11.9], [6.496, 4.35, 6.345], [5.214, 9.137, 8.613], [10.292, 0.583, 4.435], [6.219, 3.544, 14.22], [9.151, 0.81, 0.79], [12.713, 1.005, 1.282], [8.287, 0.806, 9.966], [3.651, 12.357, 8.8], [2.656, 14.51, 11.706], [6.109, 0.362, 7.224], [11.88, 9.515, 9.875], [4.332, 2.012, 14.383], [1.271, 2.035, 1.864], [4.078, 11.699, 14.119], [0.963, 0.823, 8.094], [4.904, 5.594, 9.975], [13.985, 7.827, 3.801], [0.35, 4.225, 3.966], [3.55, 5.638, 8.059], [14.457, 13.329, 3.874], [1.811, 0.15, 0.583], [13.286, 6.952, 5.883], [13.94, 8.59, 9.145], [10.622, 11.259, 12.895], [8.5, 7.489, 10.191], [8.049, 11.176, 8.106], [11.227, 11.497, 6.234], [2.252, 8.485, 10.577], [9.313, 11.194, 10.189], [10.039, 5.013, 13.686], [0.095, 4.378, 9.415], [12.66, 4.43, 12.416], [13.973, 10.112, 13.064]]}}, "structure_relaxed_by_dft": {"cubic_cell_side_angstrom": 14.62, "positions_angstrom": {"Ge": [[5.228, 13.022, 6.63], [11.593, 6.463, 5.084], [4.796, 7.248, 6.985], [3.425, 3.024, 1.608], [10.465, 7.461, 2.35], [1.37, 7.271, 14.252], [10.913, 14.488, 2.392], [6.498, 11.752, 1.784], [13.086, 13.421, 11.27], [4.277, 7.673, 10.404], [1.186, 1.113, 10.385], [0.307, 2.864, 7.453], [4.355, 14.137, 9.882]], "Sb": [[10.428, 7.619, 13.079], [7.598, 0.146, 4.111], [12.817, 13.502, 7.229], [14.148, 13.446, 1.512], [4.027, 10.359, 4.767], [10.025, 8.107, 8.706]], "Se": [[3.257, 0.982, 4.699], [1.163, 9.663, 14.498], [0.937, 11.233, 3.427], [8.104, 7.289, 2.208], [9.282, 12.742, 7.216], [7.375, 9.072, 11.457], [11.621, 8.607, 0.676], [7.076, 6.603, 6.692], [11.419, 5.35, 2.986], [1.387, 6.384, 12.027], [10.63, 8.576, 4.447], [11.511, 13.475, 9.498], [14.37, 4.168, 14.003], [3.574, 6.918, 0.572], [7.892, 6.552, 14.585], [6.856, 3.945, 12.099], [8.092, 4.065, 8.768], [12.671, 2.846, 6.818], [9.43, 2.227, 8.765], [11.384, 5.897, 8.654], [13.075, 2.239, 4.518], [12.482, 6.592, 11.729], [1.998, 3.308, 10.591], [4.96, 10.019, 2.348], [6.203, 13.33, 11.146], [3.811, 7.743, 4.924], [8.09, 3.402, 4.978], [5.034, 1.425, 8.639], [1.65, 3.551, 5.541], [8.583, 12.049, 13.509], [7.414, 1.239, 1.762], [7.743, 10.325, 0.227], [13.788, 1.074, 11.579], [14.07, 9.802, 7.289], [3.458, 5.345, 2.294], [5.52, 7.905, 12.404], [6.263, 10.96, 6.04], [0.232, 11.984, 7.832], [4.714, 2.488, 3.636], [10.254, 5.287, 6.647], [11.876, 13.599, 13.334], [11.595, 12.273, 2.427], [5.488, 13.508, 0.492], [5.205, 11.398, 11.998], [14.318, 6.02, 0.804], [4.421, 13.543, 4.418], [13.477, 9.986, 3.724], [14.543, 11.477, 11.27], [8.212, 12.36, 3.262], [8.778, 2.507, 12.286], [6.709, 4.194, 6.531], [4.872, 9.051, 8.555], [10.126, 0.711, 4.464], [5.996, 4.073, 14.222], [9.341, 0.462, 0.656], [12.802, 1.103, 1.593], [8.505, 0.956, 10.598], [3.574, 12.578, 8.262], [2.693, 14.362, 11.545], [6.665, 0.135, 7.512], [11.702, 9.467, 10.221], [4.272, 2.355, 14.136], [1.26, 2.104, 1.712], [4.013, 12.111, 13.948], [1.161, 0.703, 8.026], [4.694, 5.412, 9.856], [14.455, 7.861, 3.877], [14.499, 4.023, 4.043], [3.486, 5.458, 7.838], [0.346, 13.41, 4.027], [1.678, 0.159, 0.441], [13.765, 6.989, 5.964], [13.762, 8.651, 9.275], [10.899, 11.518, 13.769], [8.491, 7.124, 10.59], [8.335, 11.129, 8.724], [11.133, 11.691, 6.242], [2.008, 8.253, 10.759], [9.331, 11.266, 10.823], [9.932, 5.294, 14.106], [0.239, 4.289, 9.369], [12.409, 4.441, 12.633], [13.879, 10.194, 13.18]]}}, "run_times": ["melt and quench on a learned NEP in LAMMPS, and an anneal on PET-MAD-S 1.6, 6 runs (97 to 102 atoms): 985 to 1,339 s each on 4 vCPUs (AMD EPYC).", "r²SCAN+rVV10 relaxation in VASP, 6 runs (97 to 102 atoms): 370 to 2,377 s each on 16 vCPUs (AMD EPYC, Intel Xeon).", "r²SCAN response to a field in VASP, with no result: 104 s on 16 vCPUs (AMD EPYC).", "r²SCAN+rVV10 elastic constants in VASP, 6 runs (97 to 102 atoms): 878 to 2,008 s each on 16 vCPUs (AMD EPYC, Intel Xeon).", "HSE06 levels in VASP, 4 runs (97 to 102 atoms): 215 to 288 s each on 16 vCPUs (AMD EPYC).", "r²SCAN optical spectrum in VASP, 4 runs (97 to 102 atoms): 747 to 1,103 s each on 16 vCPUs (AMD EPYC, Intel Xeon).", "r²SCAN response to a field in VASP, 3 runs (98 to 102 atoms): 2,368 to 3,530 s each on 16 vCPUs (AMD EPYC).", "r²SCAN+rVV10 force constants in VASP, 3 runs (98 to 102 atoms): 470 to 765 s each on 16 vCPUs (AMD EPYC)."]}